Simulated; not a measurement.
{"material": "amorphous In₄₃Al₂₈Sn₂₁Zn₈ oxide", "family": "amorphous oxide semiconductors", "design": {"base": "In", "second": "Zn", "second_percent": 8, "third": "Al", "third_percent": 28, "fourth": "Sn", "fourth_percent": 21}, "nominal_atomic_percent": {"Al": 10.92, "In": 16.76, "O": 61.01, "Sn": 8.19, "Zn": 3.12}, "method": "The learned potential PET-MAD-S 1.6 cooled 6 melts of about 101 atoms (starting temperature 3400 to 4100 K) at 74 to 89 K/ps, with its pressure corrected to DFT's, to 45% of their starting temperature, and then to 300 K in a few ps. r²SCAN+rVV10 then relaxed each glass's atoms and volume at 0 K. Springs kept the hot anions from pairing. So fast a quench leaves more disorder than a real glass has, and the composition may really crystallise or unmix. VASP then calculated the cells in r²SCAN+rVV10 at one k-point, without spin. A cell counts as relaxed if no force is over 0.15 eV/Å. A learned potential proposes how the ions follow a strain or a field, and directions in which it slides are pinned. That can leave one cell's modulus a fifth too high. The moduli are Voigt's averages, an upper bound. Neighbours are counted within 1.32 times the cation's usual distance to its three nearest anions, and their means are over the cations. The mean bond length averages each kind of bond's median. The formation energy is from the elements' crystals and molecules, whose runs had their own cutoff and k-meshes, with no correction. The electrons' responses are plain r²SCAN's. ε∞ is from our DFT code, by perturbation theory on a 3×3×3 mesh, with the cells as VASP had relaxed them. The ions' part of κ is VASP's, with Born charges from a finite field at one k-point. The spectrum is VASP's, of independent electrons on a 3×3×3 mesh, with the empty bands raised by HSE06's shift. Tauc's line is fitted where α is 30,000 to 200,000 per cm, and no gap is given where it ends well below the cells' lowest transitions. The index is at 633 nm, from our DFT code's ε∞, with that spectrum's dispersion.", "check_against_measurements": {"summary": "Against measurements on dense films and bulk glasses of oxides and oxynitrides, this method's mean error, and its root-mean-square error in a change, were: density 1% low and 5% (45 cases); Young's modulus 18% low and 21% (29 cases); index 1% high and 3% (34 cases); dielectric constant κ 3% low and 37% (76 cases); Tauc gap 13% low and 23% (31 cases, and 1 with no value). Over amorphous materials of all sorts, they were 1% high and 2% for 50 bond lengths, and 1% high and 13% for 53 coordination numbers. No formation energy or thermal conductivity was compared. Those cases had ε∞ from VASP's finite field at one k-point, so the index and κ with our DFT code's ε∞ haven't been compared with measurements.", "properties": {"density": {"bar": "met", "least_change_taken_as_resolved": "12%"}, "Young's modulus": {"bar": "missed, with an error in a change of 21% (23% among films), against a bar of 11% and 64% for predicting no change", "least_change_taken_as_resolved": "26%"}, "refractive index": {"bar": "missed, with an error in a change of 4.1% among films, against a bar of 3.5% and 19% for predicting no change", "least_change_taken_as_resolved": "7%"}, "dielectric constant κ": {"bar": "missed, with an error in a change of 37% (45% among films), against a bar of 15% and 90% for predicting no change", "least_change_taken_as_resolved": "57%"}, "mean bond length": {"bar": "missed, with an error in a change of 2.7% among films, against a bar of 2% and 22% for predicting no change", "least_change_taken_as_resolved": "4%"}, "mean coordination number": {"bar": "missed, with an error in a change of 13% (15% among films), against a bar of 10% and 69% for predicting no change", "least_change_taken_as_resolved": "17%"}}}, "density_g_per_cm3": {"mean": 5.875, "standard_error": 0.051, "cells": 6}, "youngs_modulus_gpa": {"mean": 123.464, "standard_error": 4.943, "cells": 6}, "refractive_index": {"mean": 2.018, "standard_error": 0.006, "cells": 4}, "static_dielectric_constant": {"mean": 13.183, "standard_error": 0.288, "cells": 4}, "mean_coordination": {"mean": 5.263, "standard_error": 0.057, "cells": 6}, "mean_bond_length_angstrom": {"mean": 2.038, "standard_error": 0.006, "cells": 6}, "formation_energy_ev_per_atom": {"mean": -2.15, "standard_error": 0.004, "cells": 6}, "reuss_lower_bound_on_youngs_modulus_gpa": 114.906, "neighbours": {"Al": {"O": {"number": 4.515, "median_distance_angstrom": 1.801}}, "In": {"O": {"number": 5.569, "median_distance_angstrom": 2.152}}, "O": {"Al": {"number": 0.808, "median_distance_angstrom": 1.801}, "In": {"number": 1.539, "median_distance_angstrom": 2.152}, "Sn": {"number": 0.775, "median_distance_angstrom": 2.062}, "Zn": {"number": 0.244, "median_distance_angstrom": 2.027}}, "Sn": {"O": {"number": 5.837, "median_distance_angstrom": 2.062}}, "Zn": {"O": {"number": 4.737, "median_distance_angstrom": 2.027}}}, "notes_on_the_results": {"remarks": ["HSE06's highest filled and lowest empty levels at Γ, which may be a defect's, lie 2.55, 2.82, 2.27, 2.62 eV apart in the cells. It puts the six levels on each side of the gap 1.11 eV further apart, on average, than r²SCAN does.", "No Tauc gap is given, since the fitted line ends below the cells' lowest transitions.", "The cells' own indices are 2.007, 2.035, 2.019, 2.012, and those cells' mean density is 5.823 g/cm³."]}, "run_times": ["r²SCAN response to a field in our DFT code, 4 runs (100 to 103 atoms): 27 to 40 s each on one H100."]}